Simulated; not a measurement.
{"formula": "Ga2Sn", "space_group": "P6_3/mmc", "property": "orbital make-up of the electronic states", "method": {"name": "r²SCAN, with Löwdin's projections of the states", "program": "our DFT code", "known_error": "In our tests on 61 crystals, our DFT code and VASP agreed within 0.05 eV on a centre and 1 point on a share nine times in ten, but another choice of orbitals often changes a share by 10 to 60% of itself, and typically moves a centre by 0.1 eV, or by 0.3 for an early metal's d and 0.7 for a metal's p."}, "notes": ["Our DFT code projects the states on free atoms' orbitals, made orthogonal by Löwdin's method, and our own script averages over energy, so counts and shares are approximate.", "A shell's centre is the mean energy of the middle 80% of its filled states, over all its element's atoms, and its marks are the means around their 10% and 90% points. Its count includes its share of the bonds, so a formally empty shell has one too.", "Energies are from the Fermi level, and states are counted down to −17 eV. A shell may have gaps between its marks, so its centre is a mean and needn't be a level. Weight in a distant band can pull a mark far out, and the centre too.", "Densities of states are of both spins, and are converged to about 5%, except beside narrow peaks and in dips. Those at the Fermi level are averaged over about 0.1 eV, so beside a steep edge they take in its tail.", "The rest of the states lies in shells that aren't named, such as most elements' outer s, or in no orbital, as between the atoms.", "These states are calculated without spin–orbit coupling, which would split Sn 5p.", "The remaining notes are on the crystal's structure and ground state.", "r²SCAN puts grey tin, the reference for Sn, about 0.1 eV per atom too far below white tin, the metal (against the real difference in Mehl et al., arXiv:2010.07168). So a metal's formation energy can be about 0.1 eV too high for each Sn atom, as our fit to measured intermetallics also finds, with a wide scatter. That changes its energy above the hull only where elemental Sn is a competing phase."], "structure": {"cell": {"a": 5.612, "c": 9.276}, "sites": [["Ga", "2a", 0, 0, 0], ["Ga", "6h", 0.1709, 0.3418, 0.25], ["Sn", "4f", "1/3", "2/3", 0.5689]], "relaxed_in": "r²SCAN", "starting_structure": "a calculated one from the Open Quantum Materials Database"}, "values": {"filled_shells": {"Ga 4s": {"electrons_per_atom": 1.3, "centre_eV": -5.29, "lower_mark_eV": -10.1, "upper_mark_eV": -1.1}, "Ga 4p": {"electrons_per_atom": 1.8, "centre_eV": -4.55, "lower_mark_eV": -9.5, "upper_mark_eV": -0.7}, "Sn 5s": {"electrons_per_atom": 1.6, "centre_eV": -6.09, "lower_mark_eV": -9.9, "upper_mark_eV": -1.7}, "Sn 5p": {"electrons_per_atom": 2.0, "centre_eV": -3.38, "lower_mark_eV": -8.7, "upper_mark_eV": -0.5}}, "states_at_the_fermi_level_per_eV_per_atom": 0.41, "mean_states_per_eV_per_atom_in_ranges_from_the_fermi_level": {"−1.5 to 0 eV": 0.41, "−0.3 to 0 eV": 0.42, "0 to 0.3 eV": 0.44, "0 to 1.5 eV": 0.45}, "shares_at_the_fermi_level_percent": {"Ga 4p": 40, "Sn 5p": 33, "Ga 4s": 19, "Sn 5s": 6, "the rest": 3}, "states_at_the_fermi_level_per_eV_per_atom_of_its_element": {"Ga 4s": 0.11, "Ga 4p": 0.24, "Sn 5s": 0.07, "Sn 5p": 0.4}}, "ground_state": {"method": "r²SCAN", "program": "our DFT code", "energy_above_hull_meV_per_atom": 212, "magnetic_order": "none"}, "notes_on_the_results": {"notes": ["Within 1.5 eV of the Fermi level the density of states, per eV and atom and averaged over about 0.1 eV, is highest (0.50) at +1.30 eV. Within 1.5 eV of the Fermi level it is lowest (0.36) at the lower end of that range."]}, "run_times": {"this_property": ["Our DFT code, r²SCAN single point with density of states (12 atoms, 196 k-points, 1,372-point k-mesh for the density of states): 17 s on 16 vCPUs (Intel Xeon)."]}}